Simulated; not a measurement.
{"formula": "PbBr2", "space_group": "Pnma", "property": "relaxed structure and ground state", "method": {"name": "rev-vdW-DF2", "program": "VASP 6.6.1", "in_general": "The crystal is relaxed with density functional theory in VASP, a plane-wave PAW code, using rev-vdW-DF2, a nonlocal van der Waals functional, with spin. DFT starts from a learned potential's guess (PET-MAD or PET-OMat) where that lies near the starting structure, and from the starting structure too where the guess goes far. A few collinear magnetic orders are tried wherever a moment survives, and the relaxation keeps the starting symmetry unless such an order lowers it. All this is at 0 K, for perfectly ordered crystals, without zero-point energy, spin–orbit coupling or a Hubbard U. VASP gives the energies, forces and stresses, and our own optimiser moves the atoms and the cell, with the stress corrected for the finite cutoff.", "caveats": ["Spin–orbit coupling, which is left out, may narrow this gap. In our tests on 186 insulators with lead, pooled over methods from PBE and r²SCAN to hybrids and G₀W₀, it took 0.3 eV off the gap in the median, and up to 1.4."]}, "values": {"volume_Å3_per_atom": 30.59, "density_g_per_cm3": 6.64, "formation_energy_eV_per_atom": -0.928, "band_gap_eV": 3.02, "least_direct_gap_eV": 3.12, "magnetic_order": "none"}, "structure": {"cell": {"a": 8.02, "b": 4.742, "c": 9.652}, "sites": [["Pb", "4c", 0.234, 0.25, 0.0896], ["Br", "4c", 0.0161, 0.25, 0.838], ["Br", "4c", 0.1417, 0.25, 0.4187]], "relaxed_in": "rev-vdW-DF2", "starting_structure": "a measured one from the Crystallography Open Database", "before_relaxation": {"space_group": "Pnma", "cell": {"a": 8.068, "b": 4.767, "c": 9.466}, "sites": [["Pb", "4c", 0.235, 0.25, 0.087], ["Br", "4c", 0.02, 0.25, 0.83], ["Br", "4c", 0.14, 0.25, 0.43]]}}, "measured": ["Measured at an unlisted temperature: a = 8.068 Å, b = 4.767 Å and c = 9.466 Å (Wyckoff, Crystal Structures, volume 1, 1963; COD 9009196). The relaxed volume is 0.8% larger. In the measured cell, the relaxed fractional coordinates put every atom within 0.11 Å of its measured place."], "notes_on_the_results": {"notes": ["Relaxed PbBr₂: space group Pnma, 12 atoms in the primitive cell, 30.59 Å³ per atom, 6.64 g/cm³", "Neighbours: Pb has 7 Br at 2.99 to 3.27 Å [2 more Br at 3.92 Å]. Br1 has 3 Pb (1 at 2.99 and 2 at 3.18 Å). Br2 has 4 Pb (2 at 3.06, 1 at 3.26 and 1 at 3.27 Å).", "Formation energy: −0.928 eV per atom, from fcc Pb (space group Fm-3m) and solid Br₂ (space group Cmce).", "Magnetism: no moments survive from a start with parallel spins.", "Band gap (rev-vdW-DF2): 3.02 eV, indirect, from a point near k = (0.36, 0.46, 0.03) to a point near k = (0.41, 0, 0.39). The least direct gap is 3.12 eV, at a point near k = (0.33, 0.31, 0). Spin–orbit coupling, which is left out, may narrow this gap. In our tests on 186 insulators with lead, pooled over methods from PBE and r²SCAN to hybrids and G₀W₀, it took 0.3 eV off the gap in the median, and up to 1.4. Here k is in the reciprocal axes of the conventional cell."]}, "run_times": {"this_calculation": ["VASP, rev-vdW-DF2 single point (12 atoms, 16 k-points, spin-polarised, light settings): 52 s on 16 vCPUs (Intel Xeon).", "The learned potential PET-OMat, finite-difference Hessian to precondition DFT's relaxation, 2 runs (12 atoms): 10 to 11 s each on 4 vCPUs (AMD EPYC).", "VASP, rev-vdW-DF2 relaxation, 2 runs (12 atoms): 3.2 min (16 k-points, 5 steps) and 5.5 min (60 k-points, 3 steps) on 16 vCPUs.", "VASP, rev-vdW-DF2 single point with band energies (12 atoms, 45 k-points, bands at 218 k-points): 11 min on 16 vCPUs (AMD EPYC).", "Together these used 5.5 vCPU-hours."]}}